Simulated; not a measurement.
{"step": "SiI2CH3* → CH3* + SiI2*", "face": "tetragonal MoSi₂(112)", "about": "Part of a network of reactions for the thermal atomic layer deposition of MoSi2 on itself. The slab was cut from the crystal at rev-vdW-DF2's lattice (a = 3.215, c = 7.867 Å), and is 8.3 Å thick, with its lowest 57% of atoms held and Si outermost. In rev-vdW-DF2 it had the lowest surface energy of 19 endings of 9 low-index faces that aren't polar, each in its smallest cell, at chemical potentials midway between those of the film's equilibria with its two neighbouring solids. In rev-vdW-DF2's tests of this slab with Cl, CO and an adatom, a finer k-mesh than the energies' moved an energy of adsorption by up to 0.02 eV (1.8%), a wider cell (where the site was the same) by 0.03 eV (2.3%), and more held layers by 0.09 eV (7.4%), where the percentages are of those energies' mean size. Its outer atoms shift off their symmetric places, in patterns that lie within 0.02 eV a cell of one another. The film is taken to be this form of the crystal, though it may grow in another, or be amorphous.", "method": "Plane-wave PAW DFT in our DFT code. rev-vdW-DF2 made the structures and vibrations, from starts that learned potentials proposed, and r²SCAN+rVV10, optB88-vdW and RPBE are single points on those structures. optB88-vdW is close kin to rev-vdW-DF2, so their agreement shows little, and RPBE has no dispersion, so it binds large fragments too weakly. A star marks what is adsorbed. Each fragment is alone in its cell on a clean face, where a film that grows is crowded and rough. Energies are electronic, with no zero-point energy unless they say so. The slab is Mo24Si60, with its lowest 48 atoms held, in a cell of 1.24 nm² by 25 Å, with a dipole correction. Its k-mesh is 2×2 shifted for structures and 3×3 for energies, which are extrapolated from a Gaussian smearing of 0.2 eV. Each energy had a search for lower electronic states. rev-vdW-DF2's also tested for a magnet, and the other methods have spin only where it found one. Wavenumbers are with the slab held still, so by the reduced mass the stretch of a bond to one of its atoms is too low, by up to about half where that atom is much the lighter. Reactants and products are each at their lowest found, and apart, from runs that aren't among those timed here. Atoms count as bonded within 1.22 times the sum of their covalent radii plus 0.1 Å, and hollows of different stacking aren't told apart.", "search": "The learned potential PET-MAD began 18 scans and 40 guesses with the bonds half made, and refined the lowest, which it also tried at 24 other places. Another learned potential climbed from 32 copies of the lowest tops. DFT tried 2 of the lowest paths, and a lower one may exist. Moves between sites and conformers are taken to be faster than the step. One calculator jumped between all these structures, which is the likely cause of any warning on its trajectory's energy.", "known_errors": ["Against 15 barriers of small molecules on Ru, Rh, Ir and NiAl, derived from measurements (three are those of functionals that match molecular beams, one of them RPBE), the mean absolute error was 0.41 eV (46% of the mean size) in rev-vdW-DF2, 0.50 (55%) in r²SCAN+rVV10, 0.35 (39%) in optB88-vdW and 0.16 (18%) in RPBE. On average rev-vdW-DF2 put the 7 from the gas 0.56 eV (77%) too low, the 5 splittings on the surface 0.29 eV (31%) too low and the 3 recombinations 0.28 eV (22%) too high. In rev-vdW-DF2, 29 differences between them of over 0.2 eV (0.87 on average) were 58% off, and 86% had the right sign. So rev-vdW-DF2 missed our pass mark (0.2 eV and 25%, with differences under 50% off and 85% right in sign). RPBE met it. Trends between faces are barely tested. No measured case had a halogen, a precursor or a large ligand, or was on Mo or a silicide.", "A random 162 steps were searched again on PET-MAD alone, about three times as hard and from another seed. In rev-vdW-DF2 its top was over 0.1 eV lower (about 14% of a typical barrier) in 24, and that much higher in 11. Only 10 of the lower ones were converged saddles that lead to the products, and those were at most 0.5 eV lower.", "As a test of the program alone, VASP made r²SCAN+rVV10 single points on the same structures for 1099 steps of smaller fragments without spin. Its barriers differed from our DFT code's by a mean 0.004 eV (0.6% of their mean size), and by at most 0.03."], "outcome": "On the lowest proposed path DFT couldn't converge this step's saddle, so the barrier is only an estimate, which may be too high or too low. The top is no stationary point: DFT relaxed it with its reacting coordinates held where PET-MAD's path was highest, and with springs on any other bond within the adsorbate that was about to part. ", "reaction_energy_eV": {"rev-vdW-DF2": -0.25, "r²SCAN+rVV10": -0.24, "optB88-vdW": -0.16, "RPBE": -0.12, "range": "0.13 eV, 68% of their mean size (0.09 eV without RPBE)", "signs": "agree"}, "in_rev-vdW-DF2": {"apart": {"SiI2CH3*": "Si to 1 Si", "CH3*": "C to 1 Si", "SiI2*": "Si to 1 Mo and 1 Si"}, "at_the_top": {"bonds_to_the_slab_Å": {"C1–Si(s)": [2.03], "Si5–Mo(s)": [2.47], "Si5–Si(s)": [2.51]}, "own_bonds_Å": {"C1–H2": 1.1, "C1–H3": 1.1, "C1–H4": 1.1, "C1–Si5": 2.32, "Si5–I6": 2.52, "Si5–I7": 2.56}, "bader_charge_e": -0.55, "bader_charges_e": {"C1": -0.77, "H2": 0.06, "H3": 0.06, "H4": 0.05, "Si5": 0.86, "I6": -0.41, "I7": -0.39}, "work_function_eV": {"clean": 4.58, "with_it": 4.48}, "d_band_centre_of_the_bonded_atoms_when_clean_eV": -0.28, "largest_move_of_a_slab_atom_Å": 0.25, "structure_Å": "C1 0.00 0.00 2.10; H2 -1.07 0.20 2.27; H3 0.23 -1.07 2.25; H4 0.52 0.47 2.96; Si5 1.39 1.72 1.42; I6 0.16 3.40 2.85; I7 3.32 0.94 2.91; Si(s) 0.11 0.03 0.08; Mo(s) 1.55 1.85 -1.05"}}, "notes": ["Another path has a saddle in rev-vdW-DF2, at +0.64 eV from this top."], "doubts": ["Some of these results are doubtful; see the notes after them."], "notes_on_the_results": {"doubts": ["SiI2* has a pose 0.12 eV lower in rev-vdW-DF2 that counts as broken, though its Si–I distance is only 3.30 Å, so its energy depends on where a bond is taken to end."]}, "run_times": ["a search for a fragment's poses with the learned potential PET-MAD (91 atoms): 537 s on 16 vCPUs (AMD EPYC).", "a search for a step's saddles with the learned potential PET-MAD (91 atoms): 1,962 s on 16 vCPUs (AMD EPYC).", "rev-vdW-DF2 search for a saddle and its ends in our DFT code, with the learned potential PET-MAD choosing the steps, 2 runs (91 atoms): 798 to 3,534 s each on 16 vCPUs (AMD EPYC, Intel Xeon).", "rev-vdW-DF2 relaxation of a slab in our DFT code (84 atoms): 23 s on 16 vCPUs (AMD EPYC).", "rev-vdW-DF2 single point on a slab in our DFT code, with a search for lower electronic states, 3 runs (84 to 91 atoms): 16 to 520 s each on 16 vCPUs (AMD EPYC, Intel Xeon).", "r²SCAN+rVV10 single point on a slab in our DFT code, with a search for lower electronic states, 2 runs (84 to 91 atoms): 92 to 128 s each on 16 vCPUs (AMD EPYC).", "optB88-vdW single point on a slab in our DFT code, with a search for lower electronic states, 2 runs (84 to 91 atoms): 29 to 36 s each on 16 vCPUs (AMD EPYC).", "RPBE single point on a slab in our DFT code, with a search for lower electronic states, 2 runs (84 to 91 atoms): 32 to 41 s each on 16 vCPUs (AMD EPYC).", "searches for saddles and their ends with a learned potential, and not DFT (91 atoms): 34 s on one shared H100.", "rev-vdW-DF2 force constants of an adsorbate by finite differences in our DFT code, 2 runs (91 atoms): 373 to 485 s each on 16 vCPUs (AMD EPYC)."]}